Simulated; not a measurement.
{"formula": "C13H9MnNO5", "space_group": "Imma", "property": "electric field gradients and quadrupole couplings", "method": {"name": "r²SCAN+rVV10", "program": "dft", "known_error": "In our tests on 74 crystals, none a known magnet or with a U, 83 quadrupole couplings lay typically 10% from the measured ones, but small ones can be far off, and in four salts with nearly degenerate d orbitals Fe's Mössbauer splittings were mostly 1.6 to 3 times too large."}, "notes": ["The gradients are for atoms at rest. Vzz is the tensor's principal value of largest size. A coupling is the size of eQVzz/h, for the isotope's tabulated quadrupole moment Q (Stone, IAEA, INDC(NDS)-0833, 2021). A site's number counts its element's sites in the structure's order.", "The gradients are those of the magnetic state, whose order, uneven filling of the orbitals or slight distortion can give a site a gradient or an asymmetry that the structure's symmetry forbids. Where it makes a site's atoms differ, the largest is given. An NQR line leaves out the hyperfine field of that order, which would split it.", "Our tests had no ²H, and no ¹⁴N in a molecule. Where water or a CH₃, NH₃ or NH₄ group turns, a measured coupling is an average, and can be far smaller.", "The remaining notes are on the crystal's structure and ground state.", "Without a U, the gap in r²SCAN+rVV10 of a compound with moments on an open d shell can be several times too narrow.", "r²SCAN+rVV10 can choose the wrong magnetic order, or give one to a crystal that really has none."], "structure": {"cell": {"a": 7.184, "b": 19.56, "c": 9.202}, "sites": [["N", "4e", 0, 0.25, 0.5176], ["H", "4e", 0, 0.25, 0.9331], ["H", "8h", 0, 0.1455, 0.5191], ["H", "8h", 0, 0.14, 0.7937], ["H", "16j", 0.2033, 0.0605, 0.455], ["Mn", "4c", 0.25, 0.25, 0.25], ["C", "4e", 0, 0.25, 0.8157], ["C", "8h", 0, 0.0678, 0.0483], ["C", "8h", 0, 0.1413, 0.0957], ["C", "8h", 0, 0.1897, 0.5889], ["C", "8h", 0, 0.1889, 0.7385], ["C", "16j", 0.1677, 0.0335, 0.0242], ["O", "4e", 0, 0.25, 0.3736], ["O", "16j", 0.156, 0.1699, 0.1118]], "relaxed_in": "r²SCAN+rVV10", "starting_structure": "a measured one from the Crystallography Open Database"}, "values": {"sites": {"N": {"Vzz_1e21_V_per_m2": 5.45, "asymmetry": 0.4, "isotope": "14N", "quadrupole_coupling_size_MHz": 2.69, "highest_NQR_line_MHz": 2.29}, "H1": {"Vzz_1e21_V_per_m2": 2.79, "asymmetry": 0.07, "isotope": "2H", "quadrupole_coupling_size_MHz": 0.193, "highest_NQR_line_MHz": 0.148}, "H2": {"Vzz_1e21_V_per_m2": 2.95, "asymmetry": 0.09, "isotope": "2H", "quadrupole_coupling_size_MHz": 0.204, "highest_NQR_line_MHz": 0.158}, "H3": {"Vzz_1e21_V_per_m2": 2.86, "asymmetry": 0.07, "isotope": "2H", "quadrupole_coupling_size_MHz": 0.198, "highest_NQR_line_MHz": 0.151}, "H4": {"Vzz_1e21_V_per_m2": 2.94, "asymmetry": 0.03, "isotope": "2H", "quadrupole_coupling_size_MHz": 0.203, "highest_NQR_line_MHz": 0.154}, "Mn": {"Vzz_1e21_V_per_m2": 2.41, "asymmetry": 0.26, "Vzz_axis": "towards a neighbouring O", "isotope": "55Mn", "quadrupole_coupling_size_MHz": 19.2, "highest_NQR_line_MHz": 5.68}, "C1": {"Vzz_1e21_V_per_m2": 3.78, "asymmetry": 0.2}, "C2": {"Vzz_1e21_V_per_m2": 2.8, "asymmetry": 0.34}, "C3": {"Vzz_1e21_V_per_m2": 3.48, "asymmetry": 0.34}, "C4": {"Vzz_1e21_V_per_m2": -3.09, "asymmetry": 0.24}, "C5": {"Vzz_1e21_V_per_m2": 2.92, "asymmetry": 0.18}, "C6": {"Vzz_1e21_V_per_m2": 3.21, "asymmetry": 0.1}, "O1": {"Vzz_1e21_V_per_m2": 26.3, "asymmetry": 0.45, "isotope": "17O", "quadrupole_coupling_size_MHz": 16.3, "highest_NQR_line_MHz": 4.72}, "O2": {"Vzz_1e21_V_per_m2": -12.8, "asymmetry": 0.61, "isotope": "17O", "quadrupole_coupling_size_MHz": 7.94, "highest_NQR_line_MHz": 2.24}}}, "ground_state": {"method": "r²SCAN+rVV10", "program": "dft", "energy_above_hull_meV_per_atom": 252, "magnetic_order": "antiferromagnetic"}, "notes_on_the_results": {"notes": ["By Löwdin's projections, Mn's d orbitals hold 5.20 electrons, and dxy + dx²−y² − (dxz + dyz)/2 − dz² is +0.03, with z along the axis of Vzz. These counts move charge from anions to cations, so they compare only between sites with like neighbours, and to about 0.03 electron. A positive imbalance makes Vzz more positive, but uneven p orbitals, which aren't counted, often outweigh it."]}, "run_times": {"this_property": ["r²SCAN+rVV10 single point with electric field gradients (58 atoms, 64 k-points, spin-polarised): 73 s on 16 vCPUs (AMD EPYC).", "r²SCAN+rVV10 single point (58 atoms, 64 k-points, spin-polarised): 99 s on 16 vCPUs (AMD EPYC).", "Together these used 46 vCPU-minutes."]}}